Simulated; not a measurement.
{"title": "Electromigration: the electrons' wind on dissolved Sb as it jumps into a vacancy of Mo", "method": "Plane-wave PAW DFT, at 570 eV with a Fermi–Dirac smearing of 0.1 eV and no spin–orbit coupling, in a cell of 64 sites at the cold lattice. r²SCAN relaxed this named jump's ends, from shaken starts, and its path, by a nudged elastic band of five images, and searched its start and top for lower electronic states. Other routes through the crystal weren't searched here. On a spline through that band, and with no further relaxation, 7 images (half of them by symmetry) gave self-consistent Hamiltonians on 5×5×5 k-points, which the program projected on s, p and d orbitals on 2×2×2. The highest energy is that of a parabola through the top three. The wind is from our own script, and not from that program. It sets each Hamiltonian into the infinite crystal, solves for the scattered waves at the Fermi level (broadened by 0.06 eV) to all orders, fills them as a current would with one relaxation time for all, and sums their work on the atom and its yielding neighbours. Between images it interpolates the Hamiltonians by a cubic, and takes more points of that wherever the force peaks. PBEsol, RPBE and LAK take the same path, scaled to each one's own volume of the crystal, and start from the same spin state. This is a jump in the bulk, whereas atoms in a thin line mostly move along its boundaries and faces. LAK's energies aren't given.", "our tests": "From cells of 64 sites to ones of 108 or 125, r²SCAN's K changed by 1 to 11% for the own atoms of Al, Cu and Mo, by 9 µΩ·cm (over half of a value near zero) for Rh's, and by 40% for Ni in NiAl. From about 100 sites to twice as many, it changed by 7% for that jump and by 4% for one of Al in CuAl2. Twice as many images changed it by 2% or less for Mn in Cu and Nb in Al3Nb, by 3 and 12 µΩ·cm (17% and nearly all, of values near zero) for Ir in IrAl and Rh in RhSi, and by 6 to 48% for Co in Cu, Rh, Ir, W and Co2Si, whose electronic state seems to switch on the way. A band of 11 images changed it by at most 5% in five crooked jumps, and twice the broadening raised Mo's by 11%. On unrelaxed jumps in PBEsol, a rough second route through the program's own linear response gave the force at the top within about 15% in Cu and Al and 35% in Mo. The single relaxation time is untested, and matters most where electrons and holes nearly cancel.", "lab check": "This method missed its lab check. Against 14 firmly measured effective charges times resistivities, nearly all in noble or simple metals, the main method had the wrong sign in 1 (sodium, whose cold cell distorted), and erred by a factor of 1.7 on average, with a wrong sign counted as tenfold. Against 14 less certain ones it had the wrong sign in 4, and the factor was 3.3. In transition metals its sign was wrong in 3 of 4. Most measurements include the direct force, and laboratories differ severalfold. We found none for Ru, Mo, Rh, Ir, W or a compound.", "host": {"formula": "Mo", "structure": "bcc", "space group": "Im-3m (229)", "a, b and c in r²SCAN, Å": [3.151, 3.151, 3.151]}, "jump": {"sites": "from the Mo site to another", "length, Å": 2.73, "in units of a, b and c": [0.5, 0.5, 0.5]}, "result": {"about": "K is the current's work over the whole jump, divided by the jump's length, the charge e and the current density. It's negative where the atom is pushed along the electrons' flow, towards the anode, and K over the metal's resistivity is the wind's part of this jump's effective charge Z*. The field's direct force isn't in it. An element's measured Z* combines all the jumps that carry it through the crystal, and a solute's also has the flow of vacancies around it.", "the wind's coefficient K, in µΩ·cm, for a current along the jump": {"r²SCAN": 78, "PBEsol": 75, "RPBE": 78, "LAK": 82}, "K with the Fermi level 0.05 eV lower and higher, in r²SCAN": [79, 76], "direction": "As calculated, with the current along the jump, the wind pushes it against the electrons' flow in each method, and their range is 9% of their mean. K's real sign may be the opposite, since this method often had the wrong sign against the few, uncertain measurements in transition metals.", "the size of its mean force at 10 MA/cm², in r²SCAN, eV/µm": 0.078, "the highest energy over the start, with no current, eV": {"r²SCAN": 0.66, "PBEsol": 0.54, "RPBE": 0.5}, "rates": {"about": "The common logarithm of (kT/h) exp(−E/kT), per second, for this jump once the vacancy is there, with the highest energy as E. The prefactor is assumed, so it may be a power of ten or two off. In our tests, larger cells changed such barriers by up to 7%, or by up to about 2.5 powers of ten at 105 °C.", "105 °C": {"r²SCAN": 4.1, "PBEsol": 5.7, "RPBE": 6.2}, "400 °C": {"r²SCAN": 8.2, "PBEsol": 9.1, "RPBE": 9.4}}}, "along the path, in r²SCAN": {"the atom's progress along the jump at each image, Å": [0.26, 0.62, 0.99, 1.36, 1.74, 2.11, 2.47], "energy at each image, eV": [0.0, 0.18, 0.5, 0.66, 0.5, 0.18, 0.0], "K in each stretch between images, µΩ·cm": [127, 87, 76, 76, 88, 126], "its nearest atoms in r²SCAN, Å": {"at the start": ["3 Mo at 2.73", "3 Mo at 2.86", "3 Mo at 3.00", "1 Mo at 3.01"], "at the top": ["6 Mo at 2.70"]}, "the whole defect's resistivity, µΩ·cm per at.%": {"by our script, with Ziman's formula, along the jump": {"at the start": 11.4, "at the middle image": 10.9}, "at the start, as a mean over directions": {"by that formula": 13.2, "by the program's own solver, in r²SCAN": 12.3}}}, "series": ["The electrons' wind on dissolved Sb in conductors for wiring", "The electrons' wind on atoms that jump 2.73 Å into a vacancy of Mo"], "structures, in r²SCAN": {"crystal": {"primitive vectors, Å": [[-1.5755, 1.5755, 1.5755], [1.5755, -1.5755, 1.5755], [1.5755, 1.5755, -1.5755]], "atoms, Å": ["Mo 0 0 0"], "supercell, in primitive vectors": [[4, 0, 0], [0, 4, 0], [0, 0, 4]]}, "the jump's two sites, Å": [[0.0, 0.0, 0.0], [1.5755, 1.5755, 1.5755]], "the atom and its nearest at the start, from its first site": ["Sb 0.152 0.15 0.152", "Mo 1.625 -1.615 1.625", "Mo -1.615 1.625 1.624", "Mo 1.626 1.626 -1.616", "Mo -1.595 -1.597 1.595", "Mo 1.595 -1.595 -1.595", "Mo -1.594 1.595 -1.595", "Mo 3.148 0.008 0.008", "Mo 0.008 3.148 0.007", "Mo 0.008 0.008 3.149", "Mo -1.588 -1.587 -1.588", "Mo -0.004 -3.137 -0.003", "Mo -3.139 -0.003 -0.005", "Mo -0.004 -0.003 -3.138", "Mo 0.012 3.147 3.145", "Mo 3.148 0.012 3.147", "Mo 3.146 3.148 0.013"], "the atom and its nearest at the top, from its first site": ["Sb 0.788 0.788 0.788", "Mo 1.614 -1.646 1.616", "Mo -0.039 3.222 -0.041", "Mo 3.223 -0.039 -0.04", "Mo -1.648 1.614 1.616", "Mo 1.616 1.616 -1.649", "Mo -0.041 -0.041 3.225", "Mo 0.005 3.142 3.14", "Mo 1.57 -1.567 -1.565", "Mo -1.567 -1.568 1.57", "Mo -1.567 1.571 -1.567", "Mo 3.142 0.005 3.143", "Mo 3.142 3.144 0.006", "Mo -3.118 -0.004 -0.006", "Mo 4.693 1.58 1.581", "Mo 1.58 4.693 1.58", "Mo 1.581 1.58 4.693", "Mo -0.004 -3.118 -0.004", "Mo -0.006 -0.005 -3.117", "Mo 3.151 3.15 3.152", "Mo -1.576 -1.575 -1.576"]}, "run_times": ["r²SCAN relaxation of the perfect crystal (1 atoms): 5 s on 8 vCPUs (AMD EPYC).", "r²SCAN relaxations and nudged elastic band in the DFT code (63 atoms): 3,833 s on 16 vCPUs (Intel Xeon).", "r²SCAN single points along a jump, with their models in local orbitals, in the DFT code (63 atoms): 701 s on 16 vCPUs (AMD EPYC).", "PBEsol stresses of the perfect crystal, for its volume, in the DFT code (1 atoms): 10 s on 8 vCPUs (AMD EPYC).", "PBEsol single points along a jump, with their models in local orbitals, in the DFT code (63 atoms): 522 s on 16 vCPUs (AMD EPYC).", "RPBE stresses of the perfect crystal, for its volume, in the DFT code (1 atoms): 6 s on 8 vCPUs (AMD EPYC).", "RPBE single points along a jump, with their models in local orbitals, in the DFT code (63 atoms): 867 s on 16 vCPUs (Intel Xeon).", "LAK stresses of the perfect crystal, for its volume, in the DFT code (1 atoms): 7 s on 8 vCPUs (AMD EPYC).", "LAK single points along a jump, with their models in local orbitals, in the DFT code (63 atoms): 752 s on 16 vCPUs (Intel Xeon 6975P-C).", "r²SCAN residual resistivity in the DFT code (63 atoms): 99 s on 16 vCPUs (AMD EPYC)."]}